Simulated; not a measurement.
{"formula": "Zr(HPO4)2·H2O", "space_group": "P2_1/c", "property": "point defect", "of": {"defect": "interstitial H"}, "method": {"name": "r²SCAN+rVV10 supercell at one k-point, searched from several starting structures in PBEsol, corrected for its size, and set against HSE06's band edges", "program": "VASP 6.6.1, with our DFT code for the band edges and the permittivity, and pydefect 0.10.1 for the correction"}, "notes": ["At a charge of −1 this H may instead take a proton from one of the host's O–H bonds and form H₂, as it did in several other hosts in our runs in r²SCAN. The search can miss that form, and it may well be the lower one here. The energy at −1 would then be too high, and so would the level at which that charge sets in, perhaps by about 5% of the band gap.", "Charges from +1 to −1 were calculated, in a supercell of 128 atoms whose images lie 10.3 Å apart. There, at one mean-value k-point, away from Γ, VASP relaxed eleven defect structures with PBEsol, and then, with r²SCAN+rVV10, the best at each charge that the defect held. A relaxation stops, often at its first step in the second functional, once it is predicted to gain under 4 meV more in the first or 8 meV in the second, and that gain is counted. One that runs out of steps may have up to 50 meV left. The size correction (after Kumagai and Oba) uses a static permittivity of 5.5 to 8.4 by axis.", "Only its likeliest places were calculated, so a lower one may have been missed. Only the nearest neighbours are listed, so longer bonds may be left out.", "The remaining notes are on the crystal's structure and ground state.", "The gap in r²SCAN+rVV10 is typically 20 to 30% too narrow, by our tests."], "caution": "Some of these results are doubtful; see the notes after them.", "values": {"stable_charges": null, "transition_levels": null, "formation_energy_with_fermi_level_at_valence_band_top_eV": null, "formation_energy_with_fermi_level_in_mid_gap_eV": null}, "structure": {"cell": {"a": 8.9, "b": 5.168, "c": 16.02, "beta": 111.43}, "sites": [["Zr", "4e", 0.24, 0.2455, 0.487], ["H", "4e", 0.1635, 0.0747, 0.2412], ["H", "4e", 0.2012, 0.6153, 0.2521], ["H", "4e", 0.3114, 0.7207, 0.831], ["H", "4e", 0.4251, 0.7374, 0.7307], ["P", "4e", -0.0044, 0.7452, 0.3827], ["P", "4e", 0.4718, 0.7393, 0.6067], ["O", "4e", 0.0504, 0.0251, 0.4017], ["O", "4e", 0.1025, 0.238, 0.2211], ["O", "4e", 0.1149, 0.1637, 0.0686], ["O", "4e", 0.1405, 0.5631, 0.406], ["O", "4e", 0.2642, 0.7258, 0.766], ["O", "4e", 0.3274, 0.5835, 0.0625], ["O", "4e", 0.3785, 0.1633, 0.4091], ["O", "4e", 0.4324, 0.038, 0.0723], ["O", "4e", 0.482, 0.2466, 0.7896]], "relaxed_in": "r²SCAN+rVV10", "starting_structure": "a calculated one from the Materials Project"}, "ground_state": {"method": "r²SCAN+rVV10", "program": "our DFT code", "energy_above_hull_meV_per_atom": 0, "magnetic_order": "none"}, "notes_on_the_results": {"notes": ["The perfect crystal gains by a distortion that a defect or a carrier set off in another calculation, so it is probably unstable at 0 K, and these numbers are for the undistorted form.", "The band edges are HSE06's, by our DFT code, 6.8 eV apart. Aligned by the mean electrostatic potential, HSE06's valence-band top lies 0.84 eV below r²SCAN+rVV10's, and its conduction-band bottom 0.43 eV above r²SCAN+rVV10's, whose gap is 5.56 eV with the supercell's settings. Unless it is said below, a deep level stays put while those edges move, so its depth changes by that edge's shift.", "The defect's levels aren't settled, since at a charge of +1 a run didn't finish or didn't settle.", "The study goes on without counting those runs of the defect, so none of the numbers below is settled. As the Fermi level rises through the gap, the defect's charge goes from +1 to −1. (+1/−1) lies 4.73 eV above the valence-band top and 2.10 eV below the conduction-band bottom. It takes more than one electron at once (negative U), and there the charge 0 lies 1.08 eV higher. A missing state could only deepen the acceptor level.", "At a charge of +1, it has 2 O at 1.20 Å. At a charge of −1, it has 1 P at 1.42 Å, and 6 H atoms have moved 0.7 to 0.9 Å off their sites.", "Formation energy, not settled: 1.02 eV with the Fermi level in mid-gap (−2.40 eV at the valence-band top and 0.23 eV at the conduction-band bottom), under the conditions of growth that favour the defect most, with a chemical potential, counted from the element at 0 K, of −0.71 eV for H, in equilibrium with H₂ gas at 1000 K and 1 bar. Under the conditions that favour it least, it costs 0.40 eV more. Where the energy is below zero, the defect would form until it had moved the Fermi level. From H₂ gas at 1000 K and 1 bar, whatever else that would form, H⁺ costs −2.40 eV with the Fermi level at the valence-band top.", "At a charge of +1 at least one starting structure didn't settle, or rearranged the whole cell, and is left out.", "The remaining notes are on the crystal's structure and ground state.", "Learned potentials relaxed some other structures of this formula and put them higher, and DFT didn't calculate them, so one may still be lower."], "on_the_method": {"known_error": "This sort of defect wasn't checked systematically, but donors' levels deeper than 0.1 eV were 0.4 eV from measured ones on average, and anion vacancies' 0.6 eV; formation energies were 0.5 eV off for Schottky and Frenkel pairs, nearly all in halides, and a like calculation of neutral oxygen vacancies was 0.8 eV off."}}, "run_times": {"this_property": ["Our DFT code, r²SCAN single point, 2 runs (64 atoms): 8 s (18 k-points) and 14 s (60 k-points) on 16 vCPUs (AMD EPYC).", "Our DFT code, r²SCAN single point with band energies, 3 runs (64 atoms): from 18 s (32 k-points, bands at 4 k-points) to 28 s (18 k-points, bands at 43 k-points) on 16 vCPUs, summing to 67 s.", "Our DFT code, HSE06 single point with band energies (64 atoms, 8 k-points, bands at 1 k-point): 7.8 min on 16 vCPUs (Intel Xeon).", "Our DFT code, r²SCAN DFPT Γ-point phonons, permittivity and Born charges with their ground state (64 atoms, 18 k-points, further k-points of its own for the field's response): 2.4 min on 16 vCPUs (AMD EPYC).", "pydefect, finite-size charge corrections, 12 runs: 2 to 4 s each on 4 vCPUs (AMD EPYC), summing to 33 s.", "Its runs, timed or not, include those on the perfect crystal, and any on an element, but not those behind its hull of competing phases."]}}